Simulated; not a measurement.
{"formula": "Ca8Ag2Bi", "space_group": "C2/m", "property": "vacancy", "of": {"defect": "Bi vacancy", "charge": 0}, "method": {"name": "r²SCAN supercell, relaxed in a fixed cell", "program": "dft", "known_error": "In 25 pure metals the vacancy's energy was 0.3 eV from the measured one on average and up to 1.1 eV off; no alloy or metallic compound was checked, and of magnetic compounds only two oxides, whose O vacancies were 0.3 and 0.9 eV too high."}, "notes": ["It is in a supercell of 55 atoms that repeats every 12.3 Å.", "In the compound the chemical potential of Bi is at most its element's, and wherever it is lower, the vacancy costs less by as much.", "The values leave out spin–orbit coupling."], "caution": "Some of these results are doubtful; see the notes after them.", "structure": {"cell": {"a": 9.449, "b": 14.168, "c": 5.746, "beta": 104.97}, "sites": [["Ca", "4g", 0, 0.2375, 0], ["Ca", "4i", 0.3803, 0, 0.1941], ["Ca", "8j", 0.2013, 0.1307, 0.5913], ["Ag", "4h", 0, 0.3135, 0.5], ["Bi", "2a", 0, 0, 0]], "relaxed_in": "r²SCAN", "starting_structure": "a calculated one from the Alexandria database"}, "values": {"formation_energy_with_its_atom_put_in_its_element_eV": 2.76, "the_same_with_no_atom_moved_eV": 3.03, "element_as": "rhombohedral Bi (space group R-3m)", "change_of_net_moment_muB": 0.0}, "ground_state": {"method": "r²SCAN", "program": "dft", "energy_above_hull_meV_per_atom": 105, "magnetic_order": "none"}, "notes_on_the_results": {"notes": ["Another defect let the crystal relax to a form that is 14 meV per atom lower, so the crystal is unstable at 0 K, and these numbers are for the undistorted form.", "The energy with no atom moved is rough, since it adds the gain by relaxing as found on the relaxation's coarser k-points.", "Relaxing moves the nearest atoms: 12 Ca by between 0.32 Å inwards and 0.34 Å outwards.", "The final run's finer k-points raised the vacancy's energy by 0.08 eV, which is included. One Bi lies 8.5 Å away, about as far as the supercell reaches, yet its bond to one Ca, which is 6.1 Å from the defect, goes from 3.88 to 4.07 Å. So the distortion may be that of the defect and its copies together, and a lone one's may differ. A learned potential (PET-OMat) finds the crystal itself ready to distort, which may be its own error, so DFT started from the undistorted crystal. Other minima weren't looked for, and one may be lower."]}, "run_times": {"this_property": ["The learned potential PET-OMat, relaxations of a supercell with a vacancy (54 atoms, 1 defect position): 78 s on 16 vCPUs (AMD EPYC).", "r²SCAN relaxation in a fixed cell, 4 runs (8 k-points): from 95 s (54 atoms, 5 steps) to 8.8 min (54 atoms, spin-polarised, 5 steps) on 16 vCPUs (Intel Xeon), summing to 16 min.", "r²SCAN single point, 8 runs: from 67 s (11 atoms, 400 k-points) to 28 min (54 atoms, 80 k-points, spin-polarised) on 16 vCPUs (Intel Xeon), summing to 70 min.", "r²SCAN single point (11 atoms, 40 k-points): 13 s on 4 vCPUs (Intel Xeon).", "Together these used 23 vCPU-hours.", "Its runs, timed or not, include those on the perfect crystal, but not any shared ones behind its element's energy."]}}